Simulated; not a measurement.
{"formula": "C12H20CoN6O8S2", "space_group": "C2/m", "property": "magnetic ground state among collinear orders", "method": {"name": "r²SCAN+rVV10", "program": "dft", "known_error": "On insulators without a U in our tests, it told rightly whether a magnet has a net moment or is an antiferromagnet in 124 of 135, missed measured ordered moments by 0.4 μB on average, and gave an order to 9 of 22 that really have none. Its competing phases and elements may have used any of our builds. Put on one zero, their energies agreed within 0.13 meV per atom in nine of ten, but about one magnetic run in fifty ended in another state."}, "notes": ["The moments are spins alone, and a site's is that within a sphere whose radius is about 0.4 of its atom's shortest bond.", "Without a U, the gap in r²SCAN+rVV10 of a compound with moments on an open d shell can be several times too narrow."], "caution": "Some of these results are doubtful; see the notes after them.", "values": {"magnetic_order": "ferromagnetic", "kind_of_order_is_decided_in_this_method": false, "net_moment_μB_per_formula_unit": 3.0, "magnetisation_T": 0.07, "site_moments_μB": {"Co": 2.6}, "list_of_orders": [{"order": "spins opposed in all of the Co–Co pairs at 6.51 Å, half at 8.98 Å and none at 9.97 Å", "energy_meV_per_magnetic_atom": -0.1}, {"order": "spins opposed in all of the Co–Co pairs at 6.51 Å, half at 8.98 Å and all at 9.97 Å", "energy_meV_per_magnetic_atom": -0.1}, {"order": "spins opposed in none of the Co–Co pairs at 6.51 Å, all at 8.98 Å and none at 9.97 Å", "energy_meV_per_magnetic_atom": -0.1}, {"order": "spins opposed in none of the Co–Co pairs at 6.51 Å, all at 8.98 Å and all at 9.97 Å", "energy_meV_per_magnetic_atom": -0.1}, {"order": "parallel spins", "energy_meV_per_magnetic_atom": 0}]}, "structure": {"cell": {"a": 16.73, "b": 6.512, "c": 9.972, "beta": 112.3}, "sites": [["Co", "2a", 0, 0, 0], ["C", "4i", 0.1047, 0, 0.4606], ["C", "4i", 0.1845, 0, 0.5921], ["C", "4i", 0.2049, 0, 0.179], ["C", "4i", 0.2466, 0, 0.847], ["C", "4i", 0.2665, 0, 0.5912], ["C", "4i", 0.3278, 0, 0.8448], ["O", "4i", 0.0993, 0, 0.7257], ["O", "4i", 0.4138, 0, 0.7098], ["O", "8j", 0.0314, 0.2339, 0.8825], ["N", "4i", 0.1288, 0, 0.1295], ["N", "4i", 0.1757, 0, 0.7227], ["N", "4i", 0.3374, 0, 0.716], ["H", "4i", 0.1193, 0, 0.3632], ["H", "4i", 0.2357, 0, 0.947], ["H", "4i", 0.2793, 0, 0.4924], ["H", "4i", 0.3856, 0, 0.9425], ["H", "8j", 0.0151, 0.32, 0.1838], ["H", "8j", 0.0639, 0.1794, 0.8269], ["H", "8j", 0.0656, 0.1345, 0.4607], ["S", "4i", 0.3099, 0, 0.246]], "relaxed_in": "r²SCAN+rVV10", "starting_structure": "a measured one from the Crystallography Open Database"}, "ground_state": {"method": "r²SCAN+rVV10", "program": "dft", "energy_above_hull_meV_per_atom": 340}, "notes_on_the_results": {"notes": ["By their coarse meshes of k-points, the list's energies can be several meV off.", "The lowest orders that were compared lie within 1 meV per magnetic atom of each other, so in this method the crystal would order only below about 10 K, if at all, unless other pairs of spins couple more strongly.", "Its volume ends 7% smaller than in the measured structure from which it began. The calculation leaves out thermal and zero-point expansion.", "The magnetic order is undecided, since the lowest states are too close to rank with confidence. One of them has opposed spins and no net moment, and the values are for another.", "No state is clearly lower than this one, of those found from seven collinear starts. The list's distances and energies, per Co, are from rougher runs with fewer k-points, on the structure relaxed from parallel spins. With the full k-points, and relaxed only where that promised a gain, the best other state lies 0.1 meV per Co lower. That is so slight that parallel spins are shown by convention. The list leaves out further states, from 0.0 up.", "Other spin states of Co were relaxed from the one that is given, of a net 3 μB per Co, with any net moment held. They kept its symmetry, so another distortion could lower them. The state of 1 μB lies 454 meV per Co higher."]}}